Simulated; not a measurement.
{"formula": "BaCa2Ti2H14", "space_group": "I4/mmm", "property": "spin–orbit splittings at the band edges", "method": {"name": "r²SCAN with spin–orbit coupling", "program": "dft", "known_error": "In our tests on 11 semiconductors with no atom heavier than tellurium, r²SCAN's split-off energies were typically 5% under the measured ones (in Carrier and Wei, arXiv:cond-mat/0403409), while its gaps are usually too narrow, and its spin splittings have had only one test against measurement (Sakano et al., arXiv:1205.3005)."}, "notes": ["The bands, and so the gap, were made self-consistent with spin–orbit coupling, with no atom moved.", "The crystal has an inversion, which with time reversal keeps every level twofold, so no band's spins are split.", "Coordinates of k are in the reciprocal axes of the conventional cell.", "The remaining notes are on the crystal's structure and ground state.", "The gap in r²SCAN is typically 20 to 30% too narrow, by our tests."], "values": {"r²SCAN_gap_without_the_coupling_eV": 1.73, "r²SCAN_gap_with_the_coupling_eV": 1.73, "valence_top_at": "zone-boundary point k = (0.5, 0.5, 0)", "conduction_bottom_at": "Γ", "valence_spin_splitting_meV": 0, "valence_spin_splitting_coefficient_α_eV_Å": 0, "conduction_spin_splitting_meV": 0, "conduction_spin_splitting_coefficient_α_eV_Å": 0}, "structure": {"cell": {"a": 5.191, "c": 13.646}, "sites": [["Ba", "2a", 0, 0, 0], ["Ca", "4d", 0, 0.5, 0.25], ["Ti", "4e", 0, 0, 0.4039], ["H", "4e", 0, 0, 0.2703], ["H", "8j", 0.2392, 0.5, 0], ["H", "16m", 0.2345, 0.2345, 0.3585]], "relaxed_in": "r²SCAN", "starting_structure": "a calculated one from the Open Quantum Materials Database"}, "ground_state": {"method": "r²SCAN", "program": "dft", "energy_above_hull_meV_per_atom": 0, "magnetic_order": "none"}, "notes_on_the_results": {"notes": ["Without the coupling, neither edge is a threefold level that lies clear of the other bands, so no split-off energy is given."]}, "run_times": {"this_property": ["r²SCAN+SOC single point with band energies (19 atoms, 75 k-points, with a search for the band edges over many further k-points): 13 s on 16 vCPUs (AMD EPYC)."]}}